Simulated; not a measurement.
{"formula": "Na3LiNiTeO6", "space_group": "C2", "property": "relaxed structure and formation energy", "method": {"name": "r²SCAN+U (U = 2.4 eV on Ni)", "program": "dft", "known_error": "On oxides and halides with a U in our tests, it missed measured formation enthalpies by 0.03 eV per atom and volumes by 1% on average. Its competing phases and elements may have used any of our builds. Put on one zero, their energies agreed within 0.13 meV per atom in nine of ten, but about one magnetic run in fifty ended in another state."}, "notes": ["A learned potential took the relaxation's first steps, and DFT finished it. No distortion of lower symmetry was looked for, except any that an order of spins or orbitals brings, so the crystal may be unstable against one.", "The values with spin–orbit coupling rest on a further run, with no atom moved and the spins started along c. All the others leave it out.", "The hull is built from a list of measured and predicted phases of these elements, in the same method. Most of those were relaxed by a learned potential and then loosely by DFT, which in a few left the potential's cell as it was.", "The energies of the metals with a U, and of O₂, F₂ and Cl₂, each have a shift that is fitted to measured formation enthalpies.", "A label such as Na1 counts that element's sites, in the structure's order.", "Our list of phases has no other structure of this formula, so none was compared.", "Its gap is called direct or indirect in the zone of the magnetic cell, which is twice as large as the crystal's primitive cell and folds its bands.", "In our tests on oxides of divalent Mn or Ni, the gap in r²SCAN with a U was mostly too narrow, by up to 1.8 eV.", "r²SCAN+U can choose the wrong magnetic order, or give one to a crystal that really has none."], "structure": {"cell": {"a": 5.405, "b": 9.332, "c": 5.479, "beta": 107.86}, "sites": [["Na", "2a", 0, 0, 0], ["Na", "2a", 0, 0.3258, 0], ["Na", "2b", 0, 0.4765, 0.5], ["Li", "2a", 0, 0.6765, 0], ["Ni", "2b", 0, 0.142, 0.5], ["Te", "2b", 0, 0.8091, 0.5], ["O", "4c", 0.1988, 0.9649, 0.7053], ["O", "4c", 0.2259, 0.794, 0.283], ["O", "4c", 0.229, 0.6682, 0.7191]], "relaxed_in": "r²SCAN+U (U = 2.4 eV on Ni)", "before_relaxation": {"source": "a calculated one from the Open Quantum Materials Database", "space_group": "C2", "cell": {"a": 5.388, "b": 9.249, "c": 5.43, "beta": 108.5}, "sites": [["Na", "2a", 0, 0, 0], ["Na", "2a", 0, 0.3294, 0], ["Na", "2b", 0, 0.4804, 0.5], ["Li", "2a", 0, 0.6696, 0], ["Ni", "2b", 0, 0.1472, 0.5], ["Te", "2b", 0, 0.8133, 0.5], ["O", "4c", 0.2035, 0.9725, 0.7094], ["O", "4c", 0.2269, 0.798, 0.2802], ["O", "4c", 0.2317, 0.6704, 0.7236]]}}, "values": {"formation_energy_eV_per_atom": -1.734, "energy_above_hull_meV_per_atom": 22, "band_gap_eV": 3.0, "gap_is_direct": false, "least_direct_gap_eV": 3.06, "density_g_per_cm3": 4.52, "volume_Å3_per_atom": 10.96, "magnetic_order": "antiferromagnetic", "kind_of_order_is_decided_in_this_method": true, "net_moment_μB_per_formula_unit": 0.0, "formation_energy_with_spin_orbit_eV_per_atom": -1.729, "band_gap_with_spin_orbit_eV": 3.01, "dimensions_of_bonding": 3, "is_polar": true, "nearest_neighbours_Å": {"Te–O": 1.95, "Li–O": 1.98, "Ni–O": 2.1, "Na–O": 2.22}, "neighbours": {"Na1 and Na2": "6 O at 2.22 to 2.54 Å [NaO₆ octahedron, uneven bonds, angles 72 to 112°]", "Na3": "6 O (2 at 2.25, 2 at 2.29 and 2 at 2.33 Å) [NaO₆ octahedron, angles 77 to 99°]", "Li": "6 O (2 at 1.98, 2 at 2.25 and 2 at 2.75 Å, the nearest two 113° apart) [LiO₆ octahedron, uneven bonds, angles 80 to 113°]", "Ni": "6 O (2 at 2.10, 2 at 2.13 and 2 at 2.17 Å) [NiO₆ octahedron, angles 76 to 97°]", "Te": "6 O at 1.95 Å [TeO₆ octahedron, angles 83 to 95°]", "O1": "1 Te at 1.95 Å, 1 Ni at 2.10 Å, 3 Na (1 at 2.22, 1 at 2.25 and 1 at 2.31 Å) and 1 Li at 2.75 Å", "O2": "1 Te at 1.95 Å, 1 Li at 1.98 Å, 1 Ni at 2.13 Å and 3 Na (1 at 2.33, 1 at 2.47 and 1 at 2.54 Å)", "O3": "1 Te at 1.95 Å, 1 Ni at 2.17 Å, 1 Li at 2.25 Å and 3 Na (1 at 2.29, 1 at 2.30 and 1 at 2.37 Å)"}, "shortest_distances_of_other_pairs_Å": {"Li–Te": 3.01, "Na–Li": 3.02, "Na–Na": 3.04, "Na–Ni": 3.04, "Li–Ni": 3.22}, "lowest_mixture_of_other_formulas": [{"formula": "Na4NiTeO6", "space_group": "P-1", "share_of_atoms": 0.75, "formation_energy_eV_per_atom": -1.713}, {"formula": "Li4NiTeO6", "space_group": "C2", "share_of_atoms": 0.25, "formation_energy_eV_per_atom": -1.888, "structure_is_from": "OQMD"}], "energy_above_that_mixture_meV_per_atom": 22}, "notes_on_the_results": {"notes": ["The lowest orders that were compared lie within 1 meV per magnetic atom of each other, so in this method the crystal would order only below about 10 K, if at all, unless other pairs of spins couple more strongly.", "Through their 6 O, Na1 and Na2 each share edges with 5 Na, 3 Li, 2 Ni and 2 Te, and corners with 2 Na (Na–O–Na 161 to 168°), 2 Ni and 2 Te. Through its 6 O, Na3 shares edges with 4 Na, 2 Li, 3 Ni and 3 Te, and corners with 4 Na (Na–O–Na 161 to 168°) and 2 Li. Through its 6 O, Li shares edges with 8 Na, 2 Ni and 2 Te, and corners with 2 Na, 2 Ni and 2 Te. Through its 6 O, Ni shares edges with 7 Na, 2 Li and 3 Te, and corners with 4 Na and 2 Li. Through its 6 O, Te shares edges with 7 Na, 2 Li and 3 Ni, and corners with 4 Na and 2 Li.", "The formation energy is relative to bcc Na, bcc Li, Ni's fitted energy, trigonal Te and O₂'s fitted energy.", "Occupations of the d shells' natural orbitals, out of 1 for each spin, with U = 2.4 eV on Ni: Ni, majority 1.00 × 5 and minority 1.00 × 2, 0.99, 0.15, 0.14."]}, "run_times": {"relaxation_and_ground_state": ["The learned potential PET-OMat, first guess at the structure, which DFT may not use (12 atoms): 9 s on 4 vCPUs (AMD EPYC).", "r²SCAN+U single point, 8 runs: from 12 s (12 atoms, 45 k-points, spin-polarised, light settings) to 31 s (12 atoms, 84 k-points, spin-polarised) on 4 vCPUs, summing to 2.5 min.", "r²SCAN+U single point, 5 runs (spin-polarised): from 11 s (24 atoms, 32 k-points, light settings) to 61 s (24 atoms, 144 k-points) on 16 vCPUs (Intel Xeon), summing to 2.2 min.", "r²SCAN+U relaxation (12 atoms, 84 k-points, spin-polarised, 5 steps): 13 s on 16 vCPUs (Intel Xeon).", "r²SCAN+U single point with band energies, 3 runs (24 atoms, spin-polarised): from 11 s (24 k-points, bands at 14 k-points) to 1.7 min (144 k-points, bands at 29 k-points) on 16 vCPUs, summing to 3.3 min.", "r²SCAN+U+SOC single point with band energies (24 atoms, 24 k-points, bands at 14 k-points): 96 s on 16 vCPUs (Intel Xeon).", "Together these used 2.1 vCPU-hours."]}}